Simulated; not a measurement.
{"formula": "InNbO4", "space_group": "C2/m", "property": "point defect", "of": {"defect": "In vacancy"}, "method": {"name": "HSE06 supercell at one k-point, with the atoms held where r²SCAN left them after a search in PBEsol, and corrected for its size", "program": "VASP 6.6.1, with our DFT code for the band gap and the permittivities, and pydefect 0.10.1 for the correction"}, "notes": ["Charges from +3 to −3 were calculated, in a supercell of 72 atoms whose images lie 9.9 Å apart. There, at one mean-value k-point, away from Γ, VASP relaxed 60 defect structures with PBEsol, and then, with r²SCAN, the best at each charge that the defect held. A relaxation stops, often at its first step in the second functional, once it is predicted to gain under 4 meV more in the first or 8 meV in the second, and that gain is counted. One that runs out of steps may have up to 50 meV left. The size correction (after Kumagai and Oba) uses a static permittivity of 11 to 32 by axis.", "At a charge of −1 or above, the vacancy's holes can bond the anions around it in many ways. So further starting structures brought those anions together, or moved one towards the empty site. The most promising new structures, if any, were also relaxed in r²SCAN, and count where it finds them clearly lower. A still lower one isn't ruled out.", "Each charge's spin was chosen at a k-point that splits degenerate levels, and in PBEsol unless another came close there, so a higher one may be the true one. Only the nearest neighbours are listed, so longer bonds may be left out.", "In such a compound of Nb, HSE06's gap may be too wide as well as too narrow, and the levels' depths err with it.", "The remaining notes are on the crystal's structure and ground state.", "In a wide-gap oxide of Ti, V, Nb, Ta, Mo or W, the gap in r²SCAN is typically 0 to 15% below the measured edge of absorption, by our tests."], "caution": "Some of these results are doubtful; see the notes after them.", "structure": {"cell": {"a": 13.252, "b": 3.89, "c": 6.967, "beta": 107.35}, "sites": [["In", "4i", 0.1942, 0, 0.2986], ["Nb", "4i", 0.0985, 0, 0.7177], ["O", "4i", 0.0502, 0, 0.3695], ["O", "4i", 0.1312, 0, 0.9877], ["O", "4i", 0.2468, 0, 0.6472], ["O", "4i", 0.3731, 0, 0.3051]], "relaxed_in": "r²SCAN", "starting_structure": "a calculated one from the Open Quantum Materials Database"}, "values": {"host_band_gap_eV": 5.05, "stable_charges": [2, 1, -3], "further_charges_may_be_stable": true, "transition_levels": [{"charges": "+2/+1", "above_valence_band_eV": 1.08, "below_conduction_band_eV": 3.98}, {"charges": "+1/-3", "above_valence_band_eV": 1.79, "below_conduction_band_eV": 3.26}]}, "ground_state": {"method": "r²SCAN", "program": "our DFT code", "energy_above_hull_meV_per_atom": 45, "magnetic_order": "none"}, "notes_on_the_results": {"notes": ["VASP then ran HSE06 on seven of the defect's structures and on the perfect cell, with the atoms held. Those are the states that were stable in r²SCAN or might become so, and the hybrid hasn't tested any other charge. The valence-band top is the perfect cell's highest level, moved by r²SCAN's step from its k-point to the true top, and the gap of 5.1 eV is HSE06's by our DFT code.", "As the Fermi level rises through the gap, the defect's charge goes from +2 to +1, then −3. (+2/+1) lies 1.08 eV above the valence-band top and 3.98 eV below the conduction-band bottom. (+1/−3) lies 1.79 eV above the valence-band top and 3.26 eV below the conduction-band bottom. It takes more than one electron at once (negative U), and there the charge 0 lies 0.11 eV higher, −1 lies 0.73 eV higher and −2 lies 0.32 eV higher.", "Counting from the valence-band top, the study from r²SCAN's energies, in the same gap, has (+3/+2) at 0.30 eV; (+2/+1) at 1.06 eV; (+1/−3) at 1.72 eV.", "At a charge of −3, its 6 nearest O (at first 2.08 to 2.36 Å away) move by up to 0.5 Å outwards. At a charge of +1, with two unpaired electrons and 93% of the atoms' spin on two O, one O atom nearby moves 1.7 Å towards the site, and then has 1 O at 1.24 Å. At a charge of +2, with one unpaired electron and 75% of the atoms' spin on two O, one O atom nearby moves 1.9 Å, into the empty site, and then has 2 O at 1.35 to 1.40 Å.", "At a charge of +3, HSE06 leaves a force of 2.9 eV/Å, net of any in the perfect cell, on an atom of a localised state that misses being stable by 0.35 eV, so that state might gain up to some tenths of an eV by relaxing.", "The study in r²SCAN has these doubts, which the hybrid hasn't tested. With the Fermi level at the valence-band top, Nb on In's site and a distant vacancy of Nb together cost 2.9 eV less, so there this vacancy may turn into such a pair.", "The remaining notes are on the crystal's structure and ground state.", "The crystal lies 45 meV per atom above another structure of this formula, a measured one (COD 1524100) in space group P2/c."], "on_the_method": {"known_error": "This sort of defect wasn't checked systematically, but donors' levels deeper than 0.1 eV were 0.3 eV from measured ones on average, and anion vacancies' 0.5 eV."}}, "run_times": {"this_property": ["Our DFT code, r²SCAN single point (12 atoms, 72 k-points): 7 s on 4 vCPUs (Intel Xeon).", "Our DFT code, HSE06 single point with band energies (12 atoms, 36 k-points, bands at 5 k-points): 40 s on 16 vCPUs (Intel Xeon).", "Our DFT code, r²SCAN single point with band energies (12 atoms, 135 k-points, bands at 4 k-points): 13 s on 4 vCPUs (Intel Xeon).", "Our DFT code, r²SCAN DFPT Γ-point phonons, permittivity and Born charges with their ground state (12 atoms, 72 k-points, further k-points of its own for the field's response): 22 s on 16 vCPUs (AMD EPYC).", "pydefect, finite-size charge corrections, 73 runs: 1 to 4 s each on 4 vCPUs, summing to 2.9 min.", "Its runs, timed or not, include those on the perfect crystal, and the semilocal search for the defect's structures."]}}